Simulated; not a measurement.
{"formula": "K2AgSbS4", "space_group": "Pnn2", "property": "point defect", "of": {"defect": "K on Ag's site", "site": ["Ag", "2a", 0, 0, 0.5125]}, "method": {"name": "r²SCAN+rVV10 supercell at one k-point, searched from several starting structures in PBEsol, corrected for its size, and set against HSE06's band edges", "program": "VASP 6.6.1, with our DFT code for the band edges and the permittivity, and pydefect 0.10.1 for the correction"}, "notes": ["Charges from +2 to −2 were calculated, in a supercell of 64 atoms whose images lie 12.9 Å apart. There, at one mean-value k-point, away from Γ, VASP relaxed 20 defect structures with PBEsol, and then, with r²SCAN+rVV10, the best at each charge that the defect held. A relaxation stops, often at its first step in the second functional, once it is predicted to gain under 4 meV more in the first or 8 meV in the second, and that gain is counted. One that runs out of steps may have up to 50 meV left. The size correction (after Kumagai and Oba) uses a static permittivity of 8.4 to 8.9 by axis. Of two sites it is on the one that is lowest at a charge of 0, by 0.02 eV in PBEsol. Its other charges were started only there, and on another site its levels may differ.", "An electron that might trap itself beside it wasn't sought. This K has its usual valence at a charge of 0, so at −2 the last electrons may be trapped on the host's atoms beside it. Only the nearest neighbours are listed, so longer bonds may be left out.", "The remaining notes are on the crystal's structure and ground state.", "r²SCAN+rVV10 puts Cu's and Ag's filled d levels too high, so such a compound's gap is typically 0.6 to 1.1 eV too narrow, and can close."], "caution": "Some of these results are doubtful; see the notes after them.", "values": {"host_band_gap_eV": 2.2, "stable_charges": [0], "further_charges_may_be_stable": true, "transition_levels": [], "formation_energy_with_fermi_level_at_valence_band_top_eV": {"0": 0.59}, "formation_energy_with_fermi_level_in_mid_gap_eV": 0.59, "growth_for_these_energies": {"favours_the_defect": "most", "chemical_potentials_from_elements_at_0_K_eV": {"K": -2.51, "Ag": -0.15}, "in_equilibrium_with": ["solid AgS₂ (structure by analogy)", "solid KAg₅S₃ from the Materials Project", "solid KSbS₂ from the Materials Project", "solid K₃SbS₄ from the Materials Project"]}}, "structure": {"cell": {"a": 10.212, "b": 10.494, "c": 7.852}, "sites": [["K", "2a", 0, 0, 0], ["K", "2b", 0, 0.5, 0.3376], ["K", "4c", 0.2548, 0.2291, 0.4994], ["Ag", "2a", 0, 0, 0.5125], ["Ag", "2b", 0, 0.5, 0.7968], ["Sb", "4c", 0.2281, 0.7742, 0.5001], ["S", "4c", 0.0449, 0.7974, 0.3196], ["S", "4c", 0.075, 0.2783, 0.8438], ["S", "4c", 0.2145, 0.9486, 0.6881], ["S", "4c", 0.2182, 0.577, 0.64]], "relaxed_in": "r²SCAN+rVV10", "starting_structure": "a measured one from the Crystallography Open Database"}, "ground_state": {"method": "r²SCAN+rVV10", "program": "our DFT code", "energy_above_hull_meV_per_atom": 2, "magnetic_order": "none"}, "notes_on_the_results": {"notes": ["Aligned by the mean electrostatic potential, HSE06's valence-band top lies 0.42 eV below r²SCAN+rVV10's, and its conduction-band bottom 0.27 eV above r²SCAN+rVV10's, whose gap is 1.51 eV with the supercell's settings. These values leave out spin–orbit coupling, which hardly changes the ground state's gap. Unless it is said below, a deep level stays put while those edges move, so its depth changes by that edge's shift.", "At a charge of 0, it has 4 S at 2.94 Å and 2 Sb at 3.52 Å, where Ag had 4 S at 2.65 Å and 2 Sb at 3.32 Å. At a charge of −1, with one unpaired electron and 90% of the atoms' spin on four S and one Sb, it has 5 S at 2.92 to 3.34 Å, 1 Sb at 3.50 Å and 1 K at 3.54 Å, where Ag had 4 S at 2.65 Å, 1 Sb at 3.32 Å and 1 K at 3.54 Å, and lies 0.3 Å off the site. At a charge of −2, it has 5 S at 2.93 to 3.16 Å and 1 Sb at 3.48 Å, where Ag had 4 S at 2.65 Å and 1 Sb at 3.32 Å, and lies 0.3 Å off the site. At a charge of +1 the defect has the localised hole. 23% of its orbital is on one Ag, with 20% on another Ag and 46% in all on seven S, up to 8.2 Å away. The first Ag's 4 bonds to S, of 2.47 to 2.71 Å, shorten by between 0.00 and 0.07 Å.", "These energies put the crystal 2 meV per atom above its competing phases of other formulas, which is within the functional's error, so it is taken as level with them, which narrows the chemical potentials' range or fixes them.", "The following capture's numbers are only for information, and aren't settled, since the energy of one of its two charges isn't. At a charge of −1 the defect can capture a hole from the valence-band top, which frees 1.94 eV. The atoms then move, by 5.1 amu^½ Å in mass-weighted distance, and give 0.73 eV to phonons, so the emission peaks at 1.22 eV. Of that relaxation, 0.11 eV is the correction for the cell's size, mostly for the ions' polarisation beyond it. The motion and its forces are only those within the cell. By the forces that set off that motion, the phonons' mean energy is 30 meV, and so the Huang–Rhys factor is 24. That makes the band 0.35 eV wide at half its height in the cold, and 0.48 eV at 300 K. The two states' parabolas cross 0.51 eV up, which is the classical barrier to capture without light. Any error in HSE06's gap passes into these energies.", "At a charge of 0 at least one starting structure didn't settle, or rearranged the whole cell, and is left out.", "At a charge of +1 no opposite charge draws the hole, and the perfect crystal may trap one about as deeply, as it did in about half of our other such cases. So that charge's energy and levels aren't settled. At a charge of −1, but for the move of the conduction-band bottom to HSE06's, electrons are bound hardly more deeply than in the perfect crystal, if at all, and may lie on the host. So that charge isn't counted. Whether a charge more positive than 0 is stable isn't known, since that turns on an energy that this method can't give. Whether a charge more negative than 0 is stable isn't known, since that turns on an energy that this method can't give.", "These numbers aren't settled, and are only for information. With the Fermi level at the valence-band top, the formation energy came out at 0.58 eV at a charge of +1, 2.54 eV at −1 and 4.64 eV at −2. A localised carrier's energy is from an orbital of the distorted cell without it, and moves with its band edge from r²SCAN to HSE06. Counted from the valence-band top, the runs put the level (+1/0) at 0.01 eV, the level (0/−1) at 1.94 eV and the level (−1/−2) at 2.10 eV."], "on_the_method": {"known_error": "This sort of defect wasn't checked systematically, but donors' levels deeper than 0.1 eV were 0.4 eV from measured ones on average, and anion vacancies' 0.6 eV; formation energies were 0.5 eV off for Schottky and Frenkel pairs, nearly all in halides, and a like calculation of neutral oxygen vacancies was 0.8 eV off."}}, "run_times": {"this_property": ["Our DFT code, r²SCAN single point (32 atoms, 3×3×3 k-mesh): 34 s on 4 vCPUs (AMD EPYC).", "Our DFT code, r²SCAN single point (32 atoms, 54 k-points): 22 s on 16 vCPUs (AMD EPYC).", "Our DFT code, r²SCAN single point with band energies, 3 runs (32 atoms): from 17 s (36 k-points, bands at 4 k-points) to 43 s (3×3×3 k-mesh, bands at 47 k-points) on 16 vCPUs, summing to 85 s.", "Our DFT code, HSE06 single point with band energies (32 atoms, 12 k-points, bands at 2 k-points): 3.9 min on 32 vCPUs (Intel Xeon).", "Our DFT code, r²SCAN DFPT Γ-point phonons, permittivity and Born charges with their ground state (32 atoms, 24 k-points, further k-points of its own for the field's response): 3.7 min on 16 vCPUs (AMD EPYC).", "pydefect, finite-size charge corrections, 24 runs: 2 to 3 s each on 4 vCPUs (Intel Xeon), summing to 49 s.", "Its runs, timed or not, include those on the perfect crystal, and any on an element, but not those behind its hull of competing phases."]}}